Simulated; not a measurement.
{"formula": "C22H16N2", "space_group": "P-1", "property": "spin–orbit splittings at the band edges", "method": {"name": "r²SCAN with spin–orbit coupling", "program": "dft", "known_error": "In our tests on 11 semiconductors with no atom heavier than tellurium, r²SCAN's split-off energies were typically 5% under the measured ones (in Carrier and Wei, arXiv:cond-mat/0403409), while its gaps are usually too narrow, and its spin splittings have had only one test against measurement (Sakano et al., arXiv:1205.3005)."}, "notes": ["The bands, and so the gap, were made self-consistent with spin–orbit coupling, with no atom moved.", "The crystal has an inversion, which with time reversal keeps every level twofold, so no band's spins are split.", "Coordinates of k are in the reciprocal axes of the conventional cell.", "The remaining notes are on the crystal's structure and ground state.", "In a crystal of molecules, the gap in r²SCAN+rVV10 was typically 35 to 45% narrower than by G₀W₀ in our tests."], "values": {"r²SCAN_gap_without_the_coupling_eV": 2.39, "r²SCAN_gap_with_the_coupling_eV": 2.39, "valence_top_at": "zone-boundary point k = (−0.5, 0.5, 0.5)", "conduction_bottom_at": "zone-boundary point k = (0, 0, 0.5)", "valence_spin_splitting_meV": 0, "valence_spin_splitting_coefficient_α_eV_Å": 0, "conduction_spin_splitting_meV": 0, "conduction_spin_splitting_coefficient_α_eV_Å": 0}, "structure": {"cell": {"a": 5.986, "b": 8.088, "c": 9.213, "alpha": 95.41, "beta": 108.49, "gamma": 107.43}, "sites": [["C", "2i", 0.0046, 0.0476, 0.4443], ["C", "2i", 0.0649, 0.7143, 0.693], ["C", "2i", 0.1186, 0.8232, 0.5901], ["C", "2i", 0.1284, 0.8884, 0.0634], ["C", "2i", 0.1349, 0.1676, 0.9868], ["C", "2i", 0.1809, 0.5899, 0.7245], ["C", "2i", 0.2609, 0.058, 0.0494], ["C", "2i", 0.2585, 0.7751, 0.1246], ["C", "2i", 0.2903, 0.7984, 0.5242], ["C", "2i", 0.37, 0.6787, 0.1767], ["C", "2i", 0.3975, 0.6718, 0.5639], ["H", "2i", 0.0685, 0.2749, 0.2534], ["H", "2i", 0.1117, 0.0305, 0.3719], ["H", "2i", 0.1376, 0.504, 0.8031], ["H", "2i", 0.2401, 0.2984, 0.9777], ["H", "2i", 0.3385, 0.8738, 0.4408], ["H", "2i", 0.4639, 0.1027, 0.0883], ["H", "2i", 0.4683, 0.5946, 0.2298], ["H", "2i", 0.5294, 0.6509, 0.5122], ["N", "2i", 0.3469, 0.5681, 0.6629]], "relaxed_in": "r²SCAN+rVV10", "starting_structure": "a measured one from the Crystallography Open Database"}, "ground_state": {"method": "r²SCAN+rVV10", "program": "dft", "energy_above_hull_meV_per_atom": 296, "magnetic_order": "none"}, "notes_on_the_results": {"notes": ["Without the coupling, neither edge is a threefold level that lies clear of the other bands, so no split-off energy is given.", "The remaining notes are on the crystal's structure and ground state.", "Its volume ends 6% smaller than in the measured structure from which it began. The calculation leaves out thermal and zero-point expansion."]}, "run_times": {"this_property": ["r²SCAN single point, 2 runs (40 atoms): 6 s (24 k-points) and 10 s (112 k-points) on 16 vCPUs (AMD EPYC).", "r²SCAN single point with band energies, 2 runs (40 atoms, 24 k-points): 6 s (bands at 29 k-points) and 8 s (bands at 117 k-points) on 16 vCPUs (AMD EPYC).", "r²SCAN+SOC single point with band energies (40 atoms, 24 k-points, with a search for the band edges over many further k-points): 13 s on 16 vCPUs (AMD EPYC).", "Together these used 11 vCPU-minutes."]}}